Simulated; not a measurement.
{"formula": "Zr3Rh2IrZn3", "space_group": "P-62m", "property": "electric field gradients and quadrupole couplings", "method": {"name": "r²SCAN", "program": "dft", "known_error": "These runs use's own PAW data, which differ from the ground state's."}, "notes": ["The gradients are for atoms at rest. Vzz is the tensor's principal value of largest size. A coupling is the size of eQVzz/h, for the isotope's tabulated quadrupole moment Q (Stone, IAEA, INDC(NDS)-0833, 2021).", "Spin–orbit coupling is left out, which can move the gradients at and beside Ir. In our tests it moved some heavy elements' by next to nothing, and Bi's in Bi₂Se₃ by over half."], "caution": "Some of these results are doubtful; see the notes after them.", "structure": {"cell": {"a": 7.1, "c": 3.474}, "sites": [["Zr", "3f", 0.3974, 0, 0], ["Rh", "2d", "1/3", "2/3", 0.5], ["Ir", "1a", 0, 0, 0], ["Zn", "3g", 0.7336, 0, 0.5]], "relaxed_in": "r²SCAN", "starting_structure": "a calculated one from the Open Quantum Materials Database"}, "values": {"sites": {"Zr": {"Vzz_1e21_V_per_m2": -1.68, "asymmetry": 0.13, "isotope": "91Zr", "quadrupole_coupling_size_MHz": 7.17, "highest_NQR_line_MHz": 2.14}, "Rh": {"Vzz_1e21_V_per_m2": 12.5, "asymmetry": 0.0}, "Ir": {"Vzz_1e21_V_per_m2": 14.5, "asymmetry": 0.0, "Vzz_axis": "along c", "isotope": "191Ir", "quadrupole_coupling_size_MHz": 285, "highest_NQR_line_MHz": 143}, "Zn": {"Vzz_1e21_V_per_m2": -1.43, "asymmetry": 0.92, "isotope": "67Zn", "quadrupole_coupling_size_MHz": 4.22, "highest_NQR_line_MHz": 1.13}}}, "ground_state": {"method": "r²SCAN", "program": "dft", "energy_above_hull_meV_per_atom": 97, "magnetic_order": "none"}, "notes_on_the_results": {"notes": ["By Löwdin's projections in the DFT code, Ir's d orbitals hold 8.41 electrons, and dxy + dx²−y² − (dxz + dyz)/2 − dz² is −0.03, with z along the axis of Vzz. These counts move charge from anions to cations, so they compare only between sites with like neighbours, and to about 0.03 electron. A positive imbalance makes Vzz more positive, but uneven p orbitals, which aren't counted, often outweigh it.", "The gradient at Ir is less sure than the known error says.", "At Zr, Rh and Zn, a coarser mesh of k-points may change the gradient by up to a quarter, or by 0.04 × 10²¹ V/m² where it is small.", "Where the asymmetry is near 1, Vzz's sign and axis say little."]}, "run_times": {"this_property": ["r²SCAN single point with electric field gradients (9 atoms, 3,456 k-points): 67 s on 4 vCPUs (Intel Xeon).", "r²SCAN single point with electric field gradients on a coarser k-mesh as a check (9 atoms, 1,458 k-points): 29 s on 4 vCPUs (Intel Xeon).", "r²SCAN single point (9 atoms, 735 k-points): 41 s on 4 vCPUs (Intel Xeon).", "Together these used 9.1 vCPU-minutes."]}}